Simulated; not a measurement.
{"material": "amorphous SiO₂/largely crystalline HfO₂ with an oxide layer of 50% Dy and 50% Y", "family": "dipole layers between amorphous silica and largely crystalline hafnia", "design": {"dopant": "Dy", "codopant": "Y", "share": 50}, "added_cations_1e14_per_cm2": {"Dy": 3.63, "Y": 3.63}, "method": "Learned potentials made this structure. NEP89 quenched the two films, and PET-MAD relaxed them, and then, with every mass set to 25 u, melted the middle of the stack at 5000 K, held it at 3200 K for 4.5 ps, cooled it to 1400 K in 9 ps and then to 100 K, and relaxed it. r²SCAN in our DFT code at 500 eV (PAW, Γ point, dipole correction) then relaxed it for up to 12 steps, towards 0.12 eV/Å. Atoms tagged 0 stayed where the potentials put them, and those tagged 2 moved as one body. The undoped stacks' and crystalline oxides' values were calculated beforehand in our DFT code, with the same PAW files. A threshold shift is the vacuum step of a blank, which is the same stack with a layer of HfO₂, less this stack's. The learned potential is poor for open 4f shells, so it melted Y in place of Dy, and only the DFT relaxation tells the two apart. There Dy is trivalent, with its 4f electrons held in the core, so their levels are left out of the gap.", "check_against_measurements": "This method missed its check: for six elements, differences between mean shifts were 0.32 V off, where 0.25 was allowed and predicting no change gives 0.44. That supports a large change's direction, and not its size. The other quantities are unchecked. Measured with Dy alone, in other stacks: about −0.25 V from a 1 nm cap, of which an unknown share reached the interface (Van Elshocht et al., Journal of Vacuum Science and Technology B 27, 209, 2009). Measured with Y alone, in other stacks: −0.14 V for 0.1 nm of its oxide, and −0.22 V for 0.7 nm (Zheng et al., IEEE Transactions on Electron Devices, 2022).", "limits": "There is no silicon channel, gate metal or fixed charge, and the layer was put at the interface by hand. The potentials have no explicit long-range electrostatics. PET-MAD's energies favour large dipoles more than r²SCAN's do, so it probably exaggerates differences between layers. The slab's free faces can set its gap. The melt's height is fixed by an assumed volume for each oxide, which the added thickness mostly repeats.", "note": "This is one small glass. Its step scatters from glass to glass by 0.6 to 1.2 V, depending on the layer, so only the mean of many is a prediction. A state's shares are as our DFT code divides it among the atoms, and another division would give other shares.", "caution": "Some of these results are doubtful; see the notes after them.", "zero_of_the_shifts": "The blank only adds HfO₂ to HfO₂, which should shift nothing, yet its vacuum step lies 0.26 ± 0.05 V from that of the stack with no layer, for an unknown cause. So the zero of these shifts is unsure by about that much, and those from the blank were mostly more negative than the measured ones.", "threshold_shift_of_all_cells_V": {"mean": -0.301, "standard_error": 0.07, "cells": 128, "mean_from_the_stack_with_no_layer": -0.036}, "r2SCAN": {"vacuum_step_hafnia_less_silica_eV": 1.0, "slab_gap_eV": 2.888, "highest_filled_state_shares": {"Si": 0.0, "O": 0.96, "Hf": 0.04, "Dy": 0.0, "Y": 0.0}, "lowest_empty_state_shares": {"Si": 0.16, "O": 0.65, "Hf": 0.01, "Dy": 0.04, "Y": 0.14}, "threshold_shift_V": -3.021, "largest_force_left_eV_per_angstrom": 0.087, "dopants": {"Dy": {"effective_coordination_number": 5.44, "oxygen_bond_angstrom": 2.259, "share_of_its_oxygens_on_Si": 0.39, "share_of_its_oxygens_on_Hf": 0.74}, "Y": {"effective_coordination_number": 4.19, "oxygen_bond_angstrom": 2.199, "share_of_its_oxygens_on_Si": 0.75, "share_of_its_oxygens_on_Hf": 0.25}}, "Si_O_Si_bridges": 38, "oxygens_on_one_Si": 19, "O_O_bonds": 0}, "structure_from_the_learned_potentials": {"cell_angstrom": [10.5, 10.5, 29.0], "elements": "Si O O Si O O Si O O O O O O O O O O O Si Si O Si O O O O Si Si O O Si O O Si Si O Si O Si Si O O O O Si Si O O O O O O O Si Si O O O Si Si Si O O Si O O O Si O O O Si O Hf Hf O Hf O O O Hf O O Hf O O O O O O Hf Hf Hf O O O O Hf O Hf Hf O O Hf Hf O O Hf O Hf Hf O Hf O Hf O Hf O O O O O Hf O O Hf O O O Hf O O O O O O O O O O O Hf O Hf O O Dy O O Y O Y Y O O Dy O O O Dy O Y Dy O", "tags": "11011001011100100110111101100100010001010000011110010010001101101000101011122212211221222112121122221112122112222112111122112212112121122122111211111111111111111111", "positions_angstrom": [[3.998, 9.542, 11.316], [3.507, 6.597, 9.692], [6.627, 9.704, 5.251], [7.944, 2.439, 12.449], [0.096, 9.002, 13.99], [6.718, 4.893, 7.445], [4.509, 2.993, 8.158], [5.825, 2.972, 9.122], [7.6, 8.615, 7.542], [8.681, 1.283, 11.548], [6.601, 8.471, 10.072], [5.457, 10.093, 11.864], [5.556, 5.339, 5.107], [1.045, 4.351, 5.768], [4.0, 9.825, 9.731], [8.348, 3.036, 8.108], [1.243, 9.675, 5.382], [7.653, 4.796, 9.888], [9.439, 5.019, 13.536], [0.204, 8.68, 6.158], [2.579, 6.564, 12.263], [8.454, 1.059, 15.206], [10.437, 9.669, 10.511], [0.821, 9.919, 16.588], [4.457, 6.346, 7.227], [6.451, 2.904, 12.075], [3.815, 6.444, 11.287], [7.862, 9.688, 6.327], [9.864, 2.401, 6.071], [0.023, 7.388, 15.849], [4.021, 10.445, 8.267], [7.293, 3.114, 5.66], [2.915, 6.08, 5.134], [1.002, 2.865, 9.737], [3.371, 5.82, 8.29], [4.822, 3.277, 6.578], [7.117, 3.914, 8.688], [9.012, 7.803, 9.415], [1.555, 5.878, 6.024], [6.225, 8.632, 11.64], [3.652, 4.265, 8.707], [3.831, 10.454, 5.147], [1.917, 5.953, 7.605], [3.85, 1.557, 8.357], [6.113, 4.17, 6.106], [9.47, 0.544, 10.345], [8.298, 10.376, 9.414], [2.396, 2.55, 10.499], [8.109, 9.949, 15.062], [1.891, 1.73, 6.0], [5.171, 9.845, 7.286], [10.497, 1.568, 9.746], [8.015, 0.734, 6.816], [0.844, 2.901, 6.504], [0.838, 8.782, 15.447], [9.223, 9.119, 5.65], [2.683, 10.059, 7.432], [0.941, 3.118, 8.118], [0.037, 8.472, 9.325], [7.8, 8.86, 9.102], [2.395, 0.167, 5.945], [4.828, 5.246, 11.601], [7.41, 1.222, 16.454], [8.362, 2.306, 6.637], [0.822, 7.333, 10.1], [4.749, 7.971, 5.228], [0.517, 7.113, 5.766], [4.431, 6.442, 5.613], [0.342, 4.157, 10.396], [0.293, 8.938, 7.765], [0.187, 4.534, 14.442], [5.069, 9.499, 5.686], [6.579, 3.719, 15.593], [7.106, 5.645, 16.387], [0.708, 1.468, 17.062], [3.663, 9.056, 22.073], [4.781, 7.307, 22.362], [6.146, 0.304, 23.834], [6.39, 9.242, 18.537], [3.662, 5.561, 22.074], [4.778, 0.306, 22.359], [7.492, 6.441, 19.409], [7.862, 1.813, 13.914], [7.444, 9.05, 23.463], [3.663, 2.058, 22.072], [9.414, 3.863, 20.213], [8.914, 5.553, 22.074], [6.19, 2.05, 21.876], [8.588, 0.3, 23.885], [4.807, 3.792, 20.232], [8.592, 2.013, 19.782], [2.196, 9.054, 23.467], [5.63, 5.53, 19.616], [3.339, 3.808, 23.886], [0.806, 5.721, 18.335], [4.034, 3.134, 17.731], [8.588, 3.799, 23.884], [4.778, 3.809, 22.36], [8.593, 7.302, 23.891], [7.441, 2.05, 23.46], [6.005, 2.622, 17.234], [9.828, 6.335, 12.622], [4.909, 9.17, 15.637], [2.193, 2.056, 23.462], [6.537, 9.727, 16.537], [0.897, 3.807, 23.836], [8.915, 9.05, 22.073], [3.278, 10.37, 16.466], [3.469, 8.795, 17.873], [10.032, 7.302, 22.365], [10.028, 3.802, 22.36], [0.944, 9.045, 21.882], [7.444, 5.551, 23.463], [9.769, 7.4, 20.224], [9.401, 5.663, 19.364], [3.345, 7.309, 23.893], [3.574, 2.148, 19.502], [4.443, 0.386, 20.227], [8.977, 5.308, 17.293], [2.4, 1.386, 15.471], [6.192, 9.048, 21.878], [6.151, 7.302, 23.836], [0.276, 5.459, 16.399], [2.143, 3.431, 19.621], [6.147, 3.805, 23.834], [2.193, 5.557, 23.466], [6.852, 2.175, 18.936], [0.94, 2.05, 21.878], [9.949, 1.529, 15.44], [2.567, 4.622, 18.123], [6.191, 5.552, 21.878], [8.99, 0.152, 20.273], [0.941, 5.55, 21.88], [4.916, 7.358, 20.267], [4.053, 5.959, 18.257], [3.339, 0.308, 23.884], [8.913, 2.049, 22.07], [7.352, 7.72, 16.29], [0.902, 7.301, 23.841], [0.898, 0.306, 23.835], [1.168, 3.485, 16.823], [4.589, 9.103, 19.409], [6.334, 4.648, 17.924], [10.029, 0.301, 22.361], [7.256, 8.068, 12.65], [8.84, 3.859, 12.546], [8.015, 8.708, 20.062], [5.437, 6.074, 15.208], [9.78, 1.82, 18.279], [4.287, 3.109, 11.331], [4.657, 7.926, 11.556], [2.214, 3.406, 14.793], [1.13, 8.123, 12.233], [2.43, 8.576, 15.241], [2.459, 0.946, 18.16], [3.856, 7.152, 16.238], [2.632, 9.678, 12.027], [3.909, 3.439, 13.444], [2.398, 5.462, 16.029], [5.767, 4.517, 13.742], [8.257, 5.608, 14.518], [9.504, 5.677, 10.476], [8.585, 7.949, 14.386], [5.025, 0.737, 17.07]]}, "structure_after_r2SCAN": {"cell_angstrom": [10.5, 10.5, 29.0], "elements": "Si O O Si O O Si O O O O O O O O O O O Si Si O Si O O O O Si Si O O Si O O Si Si O Si O Si Si O O O O Si Si O O O O O O O Si Si O O O Si Si Si O O Si O O O Si O O O Si O Hf Hf O Hf O O O Hf O O Hf O O O O O O Hf Hf Hf O O O O Hf O Hf Hf O O Hf Hf O O Hf O Hf Hf O Hf O Hf O Hf O O O O O Hf O O Hf O O O Hf O O O O O O O O O O O Hf O Hf O O Dy O O Y O Y Y O O Dy O O O Dy O Y Dy O", "tags": "11011001011100100110111101100100010001010000011110010010001101101000101011122212211221222112121122221112122112222112111122112212112121122122111211111111111111111111", "positions_angstrom": [[4.032, 9.438, 11.306], [3.473, 6.578, 9.692], [6.627, 9.704, 5.251], [7.762, 2.174, 12.466], [-0.18, 8.729, 13.998], [6.718, 4.893, 7.445], [4.509, 2.993, 8.158], [5.84, 2.955, 9.082], [7.6, 8.615, 7.542], [8.612, 1.082, 11.602], [6.587, 8.346, 10.026], [5.505, 9.918, 11.868], [5.556, 5.339, 5.107], [1.045, 4.351, 5.768], [4.025, 9.823, 9.733], [8.348, 3.036, 8.108], [1.243, 9.675, 5.382], [7.641, 4.803, 9.886], [9.24, 4.728, 13.555], [0.204, 8.68, 6.158], [2.544, 6.445, 12.257], [8.174, 0.688, 15.18], [10.437, 9.702, 10.48], [0.704, 9.545, 16.543], [4.457, 6.346, 7.227], [6.287, 2.624, 12.012], [3.774, 6.323, 11.278], [7.862, 9.688, 6.327], [9.864, 2.401, 6.071], [-0.219, 7.047, 15.845], [4.021, 10.445, 8.267], [7.293, 3.114, 5.66], [2.915, 6.08, 5.134], [0.903, 2.845, 9.733], [3.371, 5.82, 8.29], [4.822, 3.277, 6.578], [7.117, 3.914, 8.688], [9.04, 7.788, 9.407], [1.555, 5.878, 6.024], [6.217, 8.442, 11.604], [3.652, 4.265, 8.707], [3.831, 10.454, 5.147], [1.917, 5.953, 7.605], [3.85, 1.557, 8.357], [6.113, 4.17, 6.106], [9.406, 0.502, 10.335], [8.243, 10.327, 9.404], [2.274, 2.433, 10.465], [7.778, 9.601, 14.976], [1.891, 1.73, 6.0], [5.171, 9.845, 7.286], [10.314, 1.621, 9.708], [8.015, 0.734, 6.816], [0.844, 2.901, 6.504], [0.608, 8.415, 15.413], [9.223, 9.119, 5.65], [2.683, 10.059, 7.432], [0.941, 3.118, 8.118], [0.062, 8.478, 9.356], [7.796, 8.804, 9.104], [2.395, 0.167, 5.945], [4.744, 5.089, 11.565], [7.143, 0.859, 16.43], [8.362, 2.306, 6.637], [0.829, 7.364, 10.188], [4.749, 7.971, 5.228], [0.517, 7.113, 5.766], [4.431, 6.442, 5.613], [0.301, 4.162, 10.396], [0.293, 8.938, 7.765], [-0.024, 4.193, 14.445], [5.069, 9.499, 5.686], [6.374, 3.399, 15.591], [6.88, 5.311, 16.467], [0.454, 1.121, 17.048], [3.324, 8.634, 22.027], [4.442, 6.885, 22.316], [5.807, -0.118, 23.788], [6.02, 8.827, 18.494], [3.323, 5.139, 22.027], [4.44, -0.116, 22.313], [7.207, 6.023, 19.311], [7.614, 1.513, 13.907], [7.105, 8.628, 23.416], [3.324, 1.636, 22.025], [9.098, 3.449, 20.168], [8.575, 5.131, 22.028], [5.851, 1.628, 21.83], [8.249, -0.122, 23.838], [4.484, 3.402, 20.165], [8.296, 1.595, 19.758], [1.857, 8.632, 23.42], [5.349, 5.139, 19.603], [3.0, 3.386, 23.84], [0.547, 5.331, 18.335], [3.758, 2.763, 17.657], [8.249, 3.377, 23.837], [4.439, 3.387, 22.313], [8.254, 6.88, 23.844], [7.102, 1.627, 23.414], [5.742, 2.269, 17.2], [9.661, 6.063, 12.697], [4.647, 8.808, 15.57], [1.854, 1.634, 23.415], [6.25, 9.359, 16.511], [0.558, 3.385, 23.789], [8.576, 8.628, 22.027], [3.031, 10.036, 16.399], [3.162, 8.405, 17.758], [9.693, 6.88, 22.319], [9.689, 3.379, 22.314], [0.605, 8.623, 21.836], [7.104, 5.129, 23.416], [9.444, 7.013, 20.182], [9.143, 5.264, 19.363], [3.006, 6.887, 23.846], [3.312, 1.742, 19.454], [4.102, -0.053, 20.171], [8.739, 4.915, 17.283], [2.189, 1.058, 15.37], [5.853, 8.626, 21.832], [5.812, 6.88, 23.79], [0.032, 5.091, 16.403], [1.85, 2.982, 19.541], [5.808, 3.383, 23.788], [1.854, 5.135, 23.419], [6.567, 1.786, 18.898], [0.601, 1.628, 21.832], [9.689, 1.078, 15.435], [2.328, 4.246, 18.118], [5.852, 5.13, 21.831], [8.645, -0.28, 20.2], [0.602, 5.128, 21.834], [4.613, 6.95, 20.226], [3.809, 5.6, 18.201], [3.0, -0.114, 23.838], [8.574, 1.627, 22.024], [7.136, 7.388, 16.31], [0.563, 6.879, 23.795], [0.558, -0.116, 23.789], [0.908, 3.122, 16.783], [4.222, 8.672, 19.354], [6.046, 4.245, 17.908], [9.69, -0.121, 22.314], [7.225, 7.764, 12.556], [8.636, 3.583, 12.567], [7.654, 8.295, 20.036], [5.245, 5.762, 15.216], [9.526, 1.404, 18.266], [4.146, 2.963, 11.361], [4.63, 7.798, 11.516], [2.042, 3.091, 14.792], [1.189, 8.074, 12.405], [2.152, 8.133, 14.998], [2.213, 0.567, 18.073], [3.601, 6.79, 16.19], [2.67, 9.604, 12.029], [3.77, 3.243, 13.436], [2.151, 5.099, 16.033], [5.683, 4.26, 13.764], [8.027, 5.283, 14.526], [9.47, 5.692, 10.533], [8.383, 7.604, 14.414], [4.763, 0.38, 17.021]]}, "notes_on_the_results": {"known_limit": "Where our DFT code holds a lanthanide's 4f shell in the core, it uses pslibrary's PAW files with an added f projector. That projector was set by agreement with VASP, so a repeat in VASP isn't wholly independent. "}, "run_times": ["melt and quench of 2 cells with the learned potential PET-MAD, 64 runs (164 atoms): 2,441 to 5,552 s each on 4 vCPUs (AMD EPYC, Intel Xeon).", "r²SCAN relaxation in our DFT code, 128 runs (164 atoms): 108 to 2,228 s each on 16 vCPUs (AMD EPYC, Intel Xeon).", "HSE06 single point in our DFT code, 4 runs (164 atoms): 458 to 1,429 s each on 16 vCPUs (AMD EPYC, Intel Xeon)."]}